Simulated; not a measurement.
{"material": "amorphous Ti₄₈Al₄₀Hf₁₂ oxide", "nominal_atomic_percent": {"Al": 14.29, "Hf": 4.29, "O": 64.29, "Ti": 17.14}, "how_its_cells_were_made": "The learned potential PET-MAD-S 1.6 cooled 6 melts of about 98 atoms (starting temperature 2900 to 3600 K) at 64 to 80 K/ps, with its pressure corrected to DFT's, to 45% of their starting temperature, and then to 300 K in a few ps. VASP, in r²SCAN+rVV10 without spin, then relaxed each glass's atoms and volume at 0 K. Springs kept the hot anions from pairing. So fast a quench leaves more disorder than a real glass has, and the composition may really crystallise or unmix.", "cell": "Number 1 of 6. One cell's values scatter about the glass's.", "atoms_in_the_cell": {"Al": 14, "Hf": 4, "O": 63, "Ti": 17}, "structure": {"method": "A learned potential's quench, last relaxed in r²SCAN+rVV10 by our DFT code.", "cubic_cell_side_angstrom": 10.266, "positions_angstrom": {"Al": [[0.94, 6.88, 9.06], [0.98, 9.38, 0.86], [5.86, 7.36, 2.76], [8.95, 0.67, 2.12], [4.62, 4.86, 1.9], [3.75, 6.55, 4.41], [1.93, 4.62, 6.31], [8.95, 4.97, 5.43], [3.0, 4.32, 9.49], [3.94, 3.31, 4.36], [2.03, 9.18, 4.51], [2.01, 1.37, 6.42], [8.66, 3.02, 0.32], [0.9, 4.44, 0.9]], "Hf": [[7.68, 5.84, 8.89], [8.57, 10.26, 9.12], [9.68, 3.04, 7.71], [3.21, 8.3, 7.41]], "O": [[8.04, 6.23, 0.56], [7.93, 6.16, 6.66], [1.2, 7.56, 7.34], [8.26, 3.87, 9.05], [5.46, 9.08, 3.56], [2.91, 10.21, 3.4], [9.56, 4.08, 1.43], [1.2, 10.17, 5.71], [1.37, 2.09, 7.87], [7.26, 3.24, 1.54], [4.5, 9.25, 8.69], [9.16, 9.16, 7.23], [2.55, 2.59, 3.18], [0.16, 4.32, 4.21], [9.43, 6.33, 2.59], [2.66, 8.82, 1.16], [6.45, 0.31, 9.17], [1.64, 5.64, 2.02], [5.76, 2.08, 7.23], [3.19, 0.95, 9.77], [2.2, 3.19, 0.49], [10.25, 2.74, 9.69], [7.85, 4.76, 4.01], [5.12, 3.92, 5.68], [3.04, 4.7, 7.69], [4.62, 3.11, 1.59], [5.56, 6.72, 4.59], [3.81, 5.45, 0.44], [9.06, 9.46, 4.54], [5.95, 4.99, 8.27], [2.69, 7.39, 9.3], [7.52, 0.96, 5.29], [5.44, 8.27, 1.07], [1.35, 5.23, 9.66], [6.72, 8.72, 5.86], [9.76, 9.41, 1.85], [3.88, 7.23, 2.66], [7.99, 8.75, 10.26], [9.51, 6.68, 8.53], [4.71, 0.71, 1.64], [8.11, 3.52, 6.24], [7.3, 0.63, 2.73], [3.22, 8.2, 5.32], [3.98, 4.85, 3.53], [0.09, 2.03, 5.72], [4.53, 6.95, 7.03], [6.15, 5.69, 2.12], [1.45, 0.89, 1.27], [3.44, 0.47, 7.05], [2.52, 2.97, 5.58], [1.21, 7.97, 3.54], [7.56, 8.06, 2.82], [8.58, 1.24, 0.48], [0.57, 7.62, 0.44], [9.9, 1.76, 3.08], [9.79, 6.61, 5.17], [8.77, 1.27, 7.58], [2.21, 5.8, 5.04], [5.45, 2.26, 3.98], [0.42, 10.11, 9.5], [6.59, 7.52, 8.47], [4.21, 2.95, 8.99], [0.21, 4.64, 6.76]], "Ti": [[0.76, 2.66, 4.06], [9.37, 0.32, 5.9], [8.83, 7.73, 1.48], [6.64, 2.56, 5.71], [1.38, 1.48, 9.66], [6.2, 7.08, 6.3], [4.84, 3.91, 7.53], [4.59, 0.94, 8.5], [6.03, 8.75, 9.69], [6.04, 1.98, 2.25], [4.09, 9.32, 2.36], [3.09, 1.8, 1.6], [2.63, 6.95, 0.91], [7.97, 4.99, 2.29], [9.65, 7.43, 6.82], [7.18, 9.55, 4.25], [0.73, 6.29, 3.68]]}}, "density": {"method": "The volume that VASP's r²SCAN+rVV10 gave after the learned potential's quench.", "known_error": "It was 4% from the measured density (root mean square) in 45 oxide glasses and dense films.", "g_per_cm3": 4.47}, "thermal_conductivity": {"method": "Calculated by the harmonic theory of Allen and Feldman, in r²SCAN+rVV10 without spin, by our plane-wave PAW DFT code. That relaxed the cell's atoms again at its volume, to 0.003 eV/Å, and found its force constants by perturbation theory, at 500 eV and Γ. They were interpolated to 4×4×4 wavevectors, with the long-ranged forces of the Born charges. A mode's diffusivity sums its couplings to the others by the heat flux, and we gave that sum's delta function a Gaussian's standard deviation of 1.4 meV, which is four spacings of the lower half of the modes. The modes have Bose–Einstein statistics, and the structure is frozen at every temperature. Anharmonicity, the long free paths of sound waves, any electrons' heat and a film's interfaces are left out.", "known_error": "It usually reads low, and it failed its check on films. For about 55 bulk oxide glasses at room temperature, it gave a median 0.8 of the measured value, and 0.65 to 1.1 for eight in ten. About a quarter of those were measured as diffusivities, which we multiplied by our own heat capacities. For 19 oxide and nitride films the median was 0.8 too, but that range was 0.5 to 1.6, and it predicted the changes between one laboratory's films no better than assuming none. In–Zn and In–Ga–Zn oxides read 0.45 to 0.75, and no oxide of Hf or Zr could be checked. Other temperatures are nearly unchecked, and the cold values can be much lower still, as Si₃N₄'s was at 100 K.", "at_300_k_w_per_m_k": 1.19, "along_x_y_and_z_at_300_k_w_per_m_k": [1.22, 1.19, 1.17], "by_temperature_w_per_m_k": {"100 K": 0.491, "150 K": 0.748, "200 K": 0.944, "250 K": 1.09, "300 K": 1.19, "400 K": 1.33, "500 K": 1.4, "600 K": 1.45}}, "dielectric_response": {"method": "Perturbation theory in r²SCAN+rVV10 by our DFT code, on a shifted 2×2×2 mesh, with the ions' part from the harmonic modes at Γ. One soft mode can dominate that part in a cell.", "known_error": "These weren't themselves checked against measurements. In 356 oxide cells both constants were a median 2% above those of a method in VASP, whose static constant erred by about 25% against measured oxides. That one was 1.6 to 1.8 times too high for five of nine films with much La or Zr, and only 0.4 to 0.6 of the four highest measured constants, those of Nb₂O₅, SrTa₂O₆, LaLuO₃ and a bismuth borate.", "electronic_dielectric_constant": 4.47, "static_dielectric_constant": 21.5, "mean_born_charges_e": {"Al": 3.12, "Hf": 5.38, "O": -2.36, "Ti": 4.9}}, "run_times": ["r²SCAN+rVV10 relaxation, perturbation theory with a field and Allen–Feldman sums in our DFT code (98 atoms): 464 s on 16 vCPUs (AMD EPYC)."]}